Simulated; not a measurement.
{"formula": "Bi6Cr5Se16", "space_group": "P-1", "property": "magnetic ground state among collinear orders", "method": {"name": "r²SCAN", "program": "dft", "known_error": "On metals of V to Ni other than oxides and halides in our tests, it told rightly whether a magnet has a net moment or is an antiferromagnet in 82 of 96, made strong magnets' net moments 14% too large on average, and gave moments to 13 of 22 that have no magnetic order. Its competing phases and elements may have used any of our builds. Put on one zero, their energies agreed within 0.13 meV per atom in nine of ten, but about one magnetic run in fifty ended in another state."}, "notes": ["The moments are spins alone, and a site's is that within a sphere whose radius is about 0.4 of its atom's shortest bond.", "A label such as Bi1 counts that element's sites, in the structure's order.", "The values with spin–orbit coupling rest on a further run, with no atom moved and the spins started along c. All the others leave it out.", "The polarisation is averaged over about 0.1 eV.", "Moments that are too large can reverse the polarisation's sign, as they do in iron.", "In our tests r²SCAN made most magnetic metals' net moments too large, a few by over half. A weak moment can be several times too large, and even a large one may not be real.", "Without a U, r²SCAN can turn an insulating sulfide or selenide with moments into a metal, as r²SCAN did GaV₄S₈ in our tests, though most such metals had no gap in HSE06 either."], "caution": "Some of these results are doubtful; see the notes after them.", "values": {"magnetic_order": "ferromagnetic", "kind_of_order_is_decided_in_this_method": false, "net_moment_μB_per_formula_unit": 15.2, "magnetisation_T": 0.26, "site_moments_μB": {"Bi1": 0.03, "Cr3": 2.9, "Cr2": 2.89, "Cr1": 2.89, "Se1": -0.09, "Se5": -0.09, "Se3": -0.09, "Se6": -0.08, "Se8": -0.09}, "spin_polarisation_at_fermi_level_percent": 16, "with_spin_orbit": {"sizes_of_spin_moments_μB": {"Cr": 2.89}, "net_spin_moment_μB_per_formula_unit": 14.98}, "without_it_on_the_same_k_points": {"sizes_of_spin_moments_μB": {"Cr": 2.89}, "net_spin_moment_μB_per_formula_unit": 15.08}, "list_of_orders": [{"order": "parallel spins", "energy_meV_per_magnetic_atom": 0}, {"order": "spins opposed in none of the Cr–Cr pairs at 3.64 Å, none at 3.67 Å and all at 11.65 Å", "energy_meV_per_magnetic_atom": 0.7}, {"order": "spins opposed in 4/7 of the Cr–Cr pairs at 3.64 Å, none at 3.67 Å and none at 11.65 Å", "energy_meV_per_magnetic_atom": 11.5}, {"order": "spins opposed in 36% of the Cr–Cr pairs at 3.64 Å, 31% at 3.67 Å and none at 11.65 Å", "energy_meV_per_magnetic_atom": 11.5}]}, "structure": {"cell": {"a": 6.34, "b": 9.642, "c": 11.638, "alpha": 83.02, "beta": 84.43, "gamma": 71.78}, "sites": [["Bi", "2i", 0.0639, 0.1367, 0.3172], ["Bi", "2i", 0.3027, 0.1759, 0.6435], ["Bi", "2i", 0.3436, 0.498, 0.3486], ["Cr", "1a", 0, 0, 0], ["Cr", "2i", 0.1986, 0.6011, 0.999], ["Cr", "2i", 0.3964, 0.2027, 0.0001], ["Se", "2i", 0.0829, 0.2161, 0.8795], ["Se", "2i", 0.1037, 0.8332, 0.4143], ["Se", "2i", 0.1227, 0.38, 0.1236], ["Se", "2i", 0.2437, 0.4831, 0.6009], ["Se", "2i", 0.2771, 0.8158, 0.8818], ["Se", "2i", 0.3144, 0.9914, 0.1237], ["Se", "2i", 0.4441, 0.1743, 0.3969], ["Se", "2i", 0.483, 0.4168, 0.8823]], "relaxed_in": "r²SCAN", "starting_structure": "a calculated one from the Materials Project"}, "ground_state": {"method": "r²SCAN", "program": "dft", "energy_above_hull_meV_per_atom": 43}, "notes_on_the_results": {"notes": ["By their coarse meshes of k-points, the list's energies can be several meV off.", "The crystal's relaxation began in space group Cm with 27 atoms in the primitive cell, and didn't keep that symmetry.", "The magnetic order is undecided, since an order that lay near or below parallel spins in rougher runs has no final run on this structure. The values are for the lowest that has one.", "This is the lowest state found from 32 collinear starts. The list's distances and energies, per Cr, are from rougher runs with fewer k-points, on one structure from earlier in the search, far from the final one. With the two compared states relaxed and with the full k-points, the best other state of short period lies 10.5 meV per Cr higher. An order that turns over less often, as with two layers up and two down, or unevenly, as with one spin in four, lies closer to parallel spins, at +5.9 meV per Cr with the full k-points, but isn't counted as the best other state. The list leaves out further states, from +13.2 up.", "Parallel spins gain 11.0 meV per Cr by a distortion that changes the crystal's symmetry, to which an opposed order led.", "Another order, which lay 0.7 meV per Cr above parallel spins in the rougher runs, has no final run on this state's structure. So their lead may be smaller."]}}